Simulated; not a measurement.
{"formula": "SrGaTaO5", "space_group": "C2/c", "property": "lattice thermal conductivity", "of": {"temperature_K": 600}, "method": {"name": "the phonons' Boltzmann equation with three-phonon, four-phonon and isotope scattering, and wave-like tunnelling between branches, on forces from r²SCAN", "program": "The DFT code, phono3py 4.13 and FourPhonon 1.3, with our own scripts for the force constants", "known_error": "In our test of r²SCAN near 300 K on 7 crystals with such strongly damped phonons, it was typically a factor of 1.4 from the measured value, and mostly too low."}, "notes": ["The crystal is taken as perfectly ordered, and any mixing of its elements on one kind of site, as in a solid solution, would usually lower the conductivity, and greatly if their masses differ widely.", "The conductivity is a mean over directions, for the perfect lattice as it is at 0 K, whether or not that survives to this temperature.", "The force constants were fitted to the forces in 86 randomly displaced supercells, with Born charges found by perturbation theory with r²SCAN.", "The strongest bonds set the cubic forces' share, which says little of a loosely held atom.", "The carriers' medians are weighted by the heat that each mode carries, and that of the free path needn't be the product of the other two. These medians follow whichever modes still carry the heat, so more scattering can raise them.", "Branches are counted from the lowest at each wavevector.", "The phonons' mesh has 490 wavevectors, and a listed mode's share of the heat is that of all its equivalent wavevectors together. The modes nearest Γ also stand for the longer waves that the mesh misses, so their shares, and those of the lowest frequencies, depend on the mesh. The four-phonon rates are sampled at random, so the lifetime and share of a mode that is scattered mostly that way can be far off.", "Tunnelling between branches is in the conductivity, and is left out of the shares of the heat and of the medians.", "Wavevectors q are in the reciprocal axes of the conventional cell.", "The values leave out spin–orbit coupling.", "The remaining notes are on the crystal's structure and ground state.", "In a wide-gap oxide of Ti, V, Nb, Ta, Mo or W, the gap in r²SCAN is typically 0 to 15% below the measured edge of absorption, by our tests."], "caution": "Some of these results are doubtful; see the notes after them.", "structure": {"cell": {"a": 6.912, "b": 9.239, "c": 7.482, "beta": 113.98}, "sites": [["Sr", "4e", 0, 0.3301, 0.25], ["Ga", "4e", 0, 0.6864, 0.25], ["Ta", "4a", 0, 0, 0], ["O", "4e", 0, 0.062, 0.25], ["O", "8f", 0.0961, 0.2008, 0.5999], ["O", "8f", 0.2003, 0.4402, 0.9129]], "relaxed_in": "r²SCAN", "starting_structure": "a calculated one from the Alexandria database"}, "values": {"conductivity_W_per_m_K": 2.3, "conductivity_by_axis_W_per_m_K": {"a": 2.5, "b": 1.8, "c": 2.4}, "principal_conductivities_W_per_m_K": [1.8, 2.2, 3.0], "isotopically_pure_conductivity_W_per_m_K": 2.3, "conductivity_in_100_nm_grains_W_per_m_K": 2.0, "conductivity_by_axis_within_one_100_nm_grain_W_per_m_K": {"a": 2.2, "b": 1.6, "c": 2.1}, "frequency_below_which_heat_is_carried_in_100_nm_grains_cm-1": {"50%": 74, "90%": 363}, "percent_of_heat_by_the_lowest_three_branches_in_100_nm_grains": 51, "lattice_thermal_diffusivity_mm2_per_s": 0.83, "isochoric_heat_capacity_MJ_per_m3_K": 2.81, "heat_carriers": {"median_free_path_nm": 7.6, "median_speed_km_per_s": 2.8, "median_lifetime_ps": 2.5, "percent_of_heat_capacity_that_carries_half_the_heat": 0.84}, "frequency_below_which_heat_is_carried_cm-1": {"50%": 54, "90%": 333}, "percent_of_heat_by_frequency_cm-1": {"0 to 50": 47, "50 to 100": 22, "100 to 150": 9, "150 to 200": 6, "200 to 250": 2, "250 to 300": 2, "300 to 350": 3, "350 to 400": 3, "400 to 450": 1, "450 to 500": 1, "over 500": 4}, "percent_of_heat_by_branch": {"1": 17, "2": 27, "3": 15, "4": 5, "5": 5, "6": 3, "7 to 48": 28}, "modes_that_carry_the_most_heat": [{"branch": 2, "at": "q = (0, 0, 1/7)", "equivalent_wavevectors": 2, "frequency_cm-1": 26, "speed_km_per_s": 4.8, "lifetime_ps": 28, "percent_of_heat": 5.0}, {"branch": 2, "at": "q = (1/7, 0, −1/7)", "equivalent_wavevectors": 2, "frequency_cm-1": 28, "speed_km_per_s": 5.3, "lifetime_ps": 11, "percent_of_heat": 2.6}, {"branch": 3, "at": "q = (1/7, 0, −1/7)", "equivalent_wavevectors": 2, "frequency_cm-1": 38, "speed_km_per_s": 5.3, "lifetime_ps": 10, "percent_of_heat": 2.4}, {"branch": 3, "at": "q = (0, 1/5, 0)", "equivalent_wavevectors": 2, "frequency_cm-1": 46, "speed_km_per_s": 6.2, "lifetime_ps": 7.0, "percent_of_heat": 2.4}, {"branch": 3, "at": "q = (0, 0, 1/7)", "equivalent_wavevectors": 2, "frequency_cm-1": 42, "speed_km_per_s": 5.6, "lifetime_ps": 8.7, "percent_of_heat": 2.1}, {"branch": 2, "at": "q = (0, 1/5, 0)", "equivalent_wavevectors": 2, "frequency_cm-1": 22, "speed_km_per_s": 2.9, "lifetime_ps": 28, "percent_of_heat": 2.0}, {"branch": 2, "at": "q = (0, 1/5, 1/7)", "equivalent_wavevectors": 4, "frequency_cm-1": 35, "speed_km_per_s": 3.7, "lifetime_ps": 10, "percent_of_heat": 2.0}, {"branch": 2, "at": "q = (1/7, 0, 0)", "equivalent_wavevectors": 2, "frequency_cm-1": 24, "speed_km_per_s": 3.1, "lifetime_ps": 22, "percent_of_heat": 1.8}], "heat_capacity_weighted_anharmonic_linewidth_percent_of_frequency": 5.6, "cubic_forces_at_classical_thermal_displacements_percent_of_harmonic": 22, "four_phonon_percent_of_heat_carrying_phonons_scattering": 15, "tunnelling_percent_of_conductivity": 27}, "ground_state": {"method": "r²SCAN", "program": "dft", "energy_above_hull_meV_per_atom": 0, "magnetic_order": "none"}, "notes_on_the_results": {"notes": ["The direction of the lowest principal value lies along b.", "The conductivity would be 14% higher without four-phonon scattering, and 1% lower in the relaxation-time approximation.", "Our own correction for the longest sound waves, which phono3py's mesh samples poorly, gives 11% of the conductivity.", "The grains' walls are taken to scatter every phonon. The conductivity in grains includes 0.63 W/(m K) of tunnelling, which was calculated again with the walls' scattering added to the modes' widths. The values by axis within one grain include tunnelling.", "Tunnelling isn't calculated again for the mean values without four-phonon scattering and with one isotope of each element, but is held at 0.62 W/(m K).", "By the fitted force constants, the lowest optical mode at Γ is 65 cm⁻¹, moving the atoms mostly along c, with 66% of its kinetic energy on Sr and 25% on Ta; and the lowest mode of the waves that double the cell, at q = (1/2, 1/2, 0), is 38 cm⁻¹, moving the atoms mostly along c, with 42% of its kinetic energy on Sr and 42% on Ta. Under 40 cm⁻¹ the fit can be off by tens of cm⁻¹, and can hide a weak instability. A mode can be low because its atoms are heavy, so these shares needn't show which atom is held most loosely.", "At 600 K its phonons are strongly damped. Heat then also shifts their frequencies, which is left out, and can change the value by a third or more.", "A separate calculation of its harmonic spectrum, by frozen waves, found no imaginary mode at its own wavevectors."]}, "run_times": {"this_property": ["Drawing of randomly displaced supercells: 2 s on 4 vCPUs (Intel Xeon).", "r²SCAN single point, 72 runs: from 8 s (80 atoms, 4 k-points) to 22 s (80 atoms, 9 k-points) on 16 vCPUs (AMD EPYC), summing to 15 min.", "r²SCAN single point, 18 runs: from 9 s (48 atoms, 4 k-points) to 21 s (64 atoms, 4 k-points) on 4 vCPUs (AMD EPYC), summing to 4.8 min.", "r²SCAN DFPT permittivity and Born charges with their ground state (16 atoms, 45 k-points, further k-points of its own for the field's response): 22 s on 16 vCPUs (AMD EPYC).", "phono3py and FourPhonon, phonon Boltzmann transport with three-phonon scattering and randomly sampled four-phonon processes, after a fit of force constants to given forces (16 atoms, 490 three-phonon q-points): 7.1 min on 16 vCPUs (AMD EPYC).", "Together these used 6.3 vCPU-hours."]}}